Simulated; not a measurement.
{"formula": "La4SnPS2", "space_group": "P2/m", "property": "relaxed structure and formation energy", "method": {"name": "r²SCAN+rVV10", "program": "dft"}, "notes": ["A learned potential took the relaxation's first steps, and DFT finished it. No distortion of lower symmetry was looked for, except any that an order of spins or orbitals brings, so the crystal may be unstable against one.", "The values with spin–orbit coupling rest on a further run, with no atom moved. All the others leave it out.", "The hull is built from a list of measured and predicted phases of these elements, in the same method. Most of those were relaxed by a learned potential and then loosely by DFT, which in a few left the potential's cell as it was.", "The states at the Fermi level are averaged over about 0.1 eV.", "A label such as La1 counts that element's sites, in the structure's order.", "Our list of phases has no other structure of this formula, so none was compared."], "structure": {"cell": {"a": 7.434, "b": 4.329, "c": 7.517, "beta": 109.74}, "sites": [["La", "2m", 0.2502, 0, 0.7411], ["La", "2n", 0.2593, 0.5, 0.2625], ["Sn", "1a", 0, 0, 0], ["P", "1f", 0, 0.5, 0.5], ["S", "1e", 0.5, 0.5, 0], ["S", "1g", 0.5, 0, 0.5]], "relaxed_in": "r²SCAN+rVV10", "before_relaxation": {"source": "a calculated one from the Alexandria database", "space_group": "P2/m", "cell": {"a": 7.452, "b": 4.322, "c": 7.535, "beta": 109.63}, "sites": [["La", "2m", 0.2507, 0, 0.7402], ["La", "2n", 0.2608, 0.5, 0.2647], ["Sn", "1a", 0, 0, 0], ["P", "1f", 0, 0.5, 0.5], ["S", "1e", 0.5, 0.5, 0], ["S", "1g", 0.5, 0, 0.5]]}}, "values": {"formation_energy_eV_per_atom": -1.883, "energy_above_hull_meV_per_atom": 75, "cohesive_energy_eV_per_atom": 5.64, "band_gap_eV": 0.0, "states_at_fermi_level_per_eV_per_atom": 0.35, "unenhanced_sommerfeld_coefficient_mJ_per_K2_per_mol_of_atoms": 0.84, "density_g_per_cm3": 5.61, "volume_Å3_per_atom": 28.46, "magnetic_order": "none", "formation_energy_with_spin_orbit_eV_per_atom": -1.885, "band_gap_with_spin_orbit_eV": 0.0, "states_at_fermi_level_with_spin_orbit_per_eV_per_atom": 0.36, "dimensions_of_bonding": 3, "is_polar": false, "nearest_neighbours_Å": {"La–S": 2.99, "La–P": 3.03, "La–Sn": 3.11}, "neighbours": {"La1": "3 S (1 at 3.00 and 2 at 3.08 Å), 2 P at 3.03 Å and 1 Sn at 3.11 Å", "La2": "3 S (2 at 2.99 and 1 at 3.08 Å), 1 P at 3.04 Å and 2 Sn at 3.12 Å [LaS₃P, with angles of 91, 93 and 176°]", "Sn": "6 La (2 at 3.11 and 4 at 3.12 Å) [octahedron]", "P": "6 La (4 at 3.03 and 2 at 3.04 Å)", "S1": "6 La at 3.08 Å", "S2": "6 La (4 at 2.99 and 2 at 3.00 Å)"}, "lowest_mixture_of_other_formulas": [{"formula": "La3PS2", "space_group": "Immm", "share_of_atoms": 0.75, "formation_energy_eV_per_atom": -2.296, "structure_is_from": "Alexandria"}, {"formula": "LaSn", "space_group": "Cmcm", "share_of_atoms": 0.25, "formation_energy_eV_per_atom": -0.943, "structure_is_from": "the Materials Project"}], "energy_above_that_mixture_meV_per_atom": 75}, "notes_on_the_results": {"notes": ["Through its 2 P and 3 S, La1 shares edges with 8 La, and corners with 9 La (La–P/S–La 92 to 180°). Through its 1 P and 3 S, La2 shares edges with 5 La, and corners with 10 La (La–S/P–La 92 to 180°). That count leaves out Sn.", "The formation energy is relative to double hcp La, grey Sn, black P (measured enthalpies usually start from red P or else from white P, which lies higher) and orthorhombic S₈.", "No lower state came from starting with parallel spins."], "on_the_method": {"known_error": "On compounds with a large volume per atom in our tests, it missed measured formation enthalpies by 0.06 eV per atom and volumes by 1.7% on average. Its competing phases and elements may have used any of our builds. Put on one zero, their energies agreed within 0.13 meV per atom in nine of ten, but about one magnetic run in fifty ended in another state."}}, "run_times": {"relaxation_and_ground_state": ["The learned potential PET-MAD, first guess at the structure, which DFT may not use (8 atoms): 16 s on 4 vCPUs (AMD EPYC).", "r²SCAN+rVV10 single point, 2 runs (8 atoms): 19 s (128 k-points, light settings) and 24 s (48 k-points, spin-polarised) on 4 vCPUs (Intel Xeon).", "r²SCAN+rVV10 single point, 3 runs (8 atoms): from 10 s (384 k-points) to 11 s (128 k-points, spin-polarised, light settings) on 16 vCPUs (Intel Xeon), summing to 32 s.", "r²SCAN+rVV10 relaxation (8 atoms, 168 k-points, 5 steps): 18 s on 16 vCPUs (Intel Xeon).", "r²SCAN+rVV10 single point with band energies (8 atoms, 224 k-points, bands at 297 k-points): 13 s on 16 vCPUs (Intel Xeon).", "r²SCAN+rVV10 single point with density of states (8 atoms, 80 k-points, 640-point k-mesh for the density of states): 9 s on 16 vCPUs (Intel Xeon).", "r²SCAN+rVV10+SOC single point with density of states (8 atoms, 80 k-points, 640-point k-mesh for the density of states): 33 s on 16 vCPUs (AMD EPYC).", "Together these used 32 vCPU-minutes."]}}